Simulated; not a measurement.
{"formula": "RhPt9Zn2", "space_group": "P4/mmm", "property": "plasma frequency and Fermi velocity", "method": {"name": "r²SCAN", "program": "The DFT code and BoltzTraP2 26.3.1", "known_error": "In our tests on 28 metals, its plasma frequencies missed the measured ones by 13% in the median and were mostly too high, most of all in the magnets Fe and FeSn, at 1.7 and 2.6 times the measured."}, "notes": ["BoltzTraP2 interpolated the bands from 2686 irreducible k-points. The sums over the Fermi surface are at 300 K, without spin–orbit coupling. The plasma frequency is Drude's, unscreened. All electrons are taken to have one mean free path λ, which isn't calculated. Correlations that make electrons heavier are left out.", "These are the figures of the magnetic order that is given, and can change much with that order.", "The remaining notes are on the crystal's structure and ground state.", "The magnetic orders were compared without spin–orbit coupling, which is strong on Rh, and can change which is lowest.", "r²SCAN can give a metal moments that are too large, or that the real one lacks, and can choose the wrong order."], "caution": "The crystal's structure or ground state is in some doubt; see the notes after the results.", "values": {"plasma_frequency_eV": 3.57, "rms_fermi_velocity_1e5_m_per_s": 2.91, "resistivity_times_mean_free_path_1e-16_ohm_m2": 12.4, "lowest_plasma_frequency_eV": 2.57, "highest_plasma_frequency_eV": 3.98, "resistivity_times_mean_free_path_along_best_axis_1e-16_ohm_m2": 10.2, "resistivity_times_mean_free_path_along_worst_axis_1e-16_ohm_m2": 22.1}, "structure": {"cell": {"a": 3.909, "c": 11.656}, "sites": [["Rh", "1a", 0, 0, 0], ["Pt", "1c", 0.5, 0.5, 0], ["Pt", "2e", 0, 0.5, 0.5], ["Pt", "2h", 0.5, 0.5, 0.3344], ["Pt", "4i", 0, 0.5, 0.168], ["Zn", "2g", 0, 0, 0.3352]], "relaxed_in": "r²SCAN", "starting_structure": "a calculated one from the Alexandria database"}, "ground_state": {"method": "r²SCAN", "program": "dft", "energy_above_hull_meV_per_atom": 0, "magnetic_order": "antiferromagnetic", "kind_of_order_is_decided_in_this_method": false}, "notes_on_the_results": {"notes": ["The plasma frequency is 3.98 eV in the ab plane and 2.57 along c, with a root mean square of 3.57. On their own k-mesh, these sums have 0.86 states per eV and atom at the Fermi level.", "The resistivity times λ is 10.2 × 10⁻¹⁶ Ω m² in the ab plane and 22.1 along c, with a harmonic mean of 12.4.", "The remaining notes are on the crystal's structure and ground state.", "The magnetic order is undecided, since the lowest states are too close to rank with confidence."]}, "run_times": {"this_property": ["r²SCAN single point with band energies, 32 runs (24 atoms, 324 k-points, spin-polarised): from 52 s (bands at 36 k-points) to 2.4 min (bands at 224 k-points) on 16 vCPUs (AMD EPYC), summing to 61 min.", "BoltzTraP2, band interpolation and Boltzmann transport, 6 runs (24 atoms, 46 bands): from 7 s (36 irreducible k-points) to 91 s (2,686 irreducible k-points) on 4 vCPUs (AMD EPYC), summing to 2.5 min.", "Together these used 16 vCPU-hours."]}}